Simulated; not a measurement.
{"formula": "MgSb4Te7", "space_group": "P-3m1", "property": "phonon spectrum", "method": {"name": "harmonic phonons by finite displacements in r²SCAN+rVV10", "program": "The DFT code for the forces and phonopy 4.13 for the interpolation, with our own scripts for the force constants and sums", "known_error": "In our tests of r²SCAN on insulators without moments, the highest optical frequency at Γ, without any longitudinal shift, was typically 1.3% from the measured one (91 crystals) and the entropy at 298 K 1.2% (62), with nine in ten within about 6 and 4%, but one soft polar mode was 30% too low."}, "notes": ["The force constants are from frozen waves at 4 distinct wavevectors, on a superlattice that is at least 8 Å across.", "The LO–TO splitting is from Born charges and ε∞ found by perturbation theory with r²SCAN.", "The optical frequencies at Γ are without the shift of the longitudinal modes.", "The sums over the modes are given whether or not the crystal survives to each temperature, and leave out anharmonicity and thermal expansion.", "An instability between the calculated wavevectors could be missed, as could a weak one to a uniform strain.", "The Debye temperature is that of a Debye spectrum with the same mean frequency, and can lie far from the usual one, which rests on the sound waves.", "The dispersion's lines are in the reciprocal axes of the conventional cell, and run from Γ up to the wave that doubles the primitive cell. A point with * is interpolated, which is least sure for the lowest branches, and can make a real mode imaginary. At ζ = 0 the longitudinal modes have their shift for that direction. On a superlattice under 10 Å across, a low mode with * can be off by half or more, as one was in our test of HfVGe.", "The values leave out spin–orbit coupling.", "The remaining notes are on the crystal's structure and ground state.", "Without spin–orbit coupling, a narrow gap in r²SCAN+rVV10 of a compound of Sb, Te, Hg or Tl can be too wide as well as too narrow.", "With spin–orbit coupling a gap in r²SCAN+rVV10 is usually too narrow, so it needn't be nearer the real one than the gap without."], "caution": "Some of these results are doubtful; see the notes after them.", "values": {"has_imaginary_modes": false, "highest_frequency_cm-1": 241, "optical_frequencies_at_gamma_cm-1": [16, 16, 24, 32, 32, 47, 47, 48, 59, 59, 67, 68, 68, 76, 76, 92, 102, 102, 104, 104, 111, 111, 114, 114, 116, 118, 158, 170, 174, 175, 180, 180, 226], "highest_longitudinal_frequency_at_gamma_cm-1": 241, "frequencies_at_zone_boundary_cm-1": {"A": [11, 11, 12, 12, 16, 17, 32, 32, 46, 46, 50, 61, 61, 63, 63, 67, 79, 79, 96, 102, 102, 104, 104, 112, 112, 114, 114, 117, 118, 166, 172, 174, 175, 180, 180, 241], "M": [34, 48, 49, 51, 55, 57, 63, 63, 67, 68, 70, 72, 74, 78, 80, 81, 84, 87, 96, 98, 100, 100, 103, 104, 105, 107, 108, 110, 117, 134, 143, 149, 157, 172, 181, 213], "L": [34, 48, 49, 50, 55, 57, 62, 63, 66, 68, 69, 73, 75, 78, 79, 82, 83, 87, 93, 100, 100, 102, 102, 105, 105, 107, 108, 110, 117, 134, 143, 149, 157, 172, 181, 213]}, "dispersion_cm-1": {"(ζ, 0, 0)": {"ζ = 0": [0, 0, 0, 16, 16, 24, 32, 32, 47, 47, 48, 59, 67, 68, 68, 68, 76, 92, 98, 102, 104, 104, 111, 111, 115, 115, 116, 118, 139, 158, 170, 174, 175, 180, 190, 226], "ζ = 1/4*": [34, 39, 45, 46, 47, 50, 53, 54, 60, 63, 66, 70, 73, 75, 77, 88, 90, 95, 96, 99, 99, 103, 103, 105, 110, 122, 129, 131, 135, 147, 150, 151, 157, 176, 178, 208], "ζ = 1/2": [34, 48, 49, 51, 55, 57, 63, 63, 67, 68, 70, 72, 74, 78, 80, 81, 84, 87, 96, 98, 100, 100, 103, 104, 105, 107, 108, 110, 117, 134, 143, 149, 157, 172, 181, 213]}, "(ζ, ζ, 0)": {"ζ = 0": [0, 0, 0, 16, 16, 24, 32, 32, 47, 47, 48, 59, 67, 68, 68, 68, 76, 92, 98, 102, 104, 104, 111, 111, 115, 115, 116, 118, 139, 158, 170, 174, 175, 180, 190, 226], "ζ = 1/3*": [48, 48, 55, 55, 56, 61, 64, 64, 75, 79, 79, 80, 86, 86, 89, 89, 93, 93, 95, 95, 98, 98, 99, 108, 108, 109, 111, 113, 113, 127, 127, 129, 132, 174, 192, 192], "ζ = 1/2": [34, 48, 49, 51, 55, 57, 63, 63, 67, 68, 70, 72, 74, 78, 80, 81, 84, 87, 96, 98, 100, 100, 103, 104, 105, 107, 108, 110, 117, 134, 143, 149, 157, 172, 181, 213]}, "(0, 0, ζ)": {"ζ = 0": [0, 0, 0, 16, 16, 24, 32, 32, 47, 47, 48, 59, 59, 67, 68, 68, 76, 76, 96, 102, 102, 104, 104, 111, 111, 115, 115, 117, 118, 166, 172, 174, 175, 180, 180, 241], "ζ = 1/4*": [6, 6, 8, 15, 15, 22, 32, 32, 47, 47, 49, 60, 60, 65, 65, 67, 78, 78, 96, 102, 102, 104, 104, 111, 111, 114, 114, 117, 118, 166, 172, 174, 175, 180, 180, 241], "ζ = 1/2": [11, 11, 12, 12, 16, 17, 32, 32, 46, 46, 50, 61, 61, 63, 63, 67, 79, 79, 96, 102, 102, 104, 104, 112, 112, 114, 114, 117, 118, 166, 172, 174, 175, 180, 180, 241]}}, "density_of_states": {"bin_width_cm-1": 20, "percent_of_modes": [0, 4, 16, 19, 19, 17, 8, 7, 4, 3, 2, 0]}, "mean_frequency_cm-1": 97, "mean_frequency_by_element_cm-1": {"Mg": 176, "Sb": 91, "Te": 90}, "debye_temperature_of_the_mean_frequency_K": 187, "widest_gap_cm-1": 0, "zero_point_energy_meV_per_atom": 18.1, "vibrational_free_energy_meV_per_atom": {"50 K": 17, "100 K": 9, "200 K": -22, "298 K": -65, "600 K": -240, "1000 K": -533}, "vibrational_entropy_J_per_K_mol_atoms": {"50 K": 8.8, "100 K": 21.1, "200 K": 36.8, "298 K": 46.4, "600 K": 63.7, "1000 K": 76.4}, "isochoric_heat_capacity_J_per_K_mol_atoms": {"50 K": 14.0, "100 K": 20.9, "200 K": 23.8, "298 K": 24.4, "600 K": 24.8, "1000 K": 24.9}, "isochoric_specific_heat_at_298_K_J_per_g_K": 0.209, "mean_on_site_force_constant_N_per_m": {"Mg": 46, "Sb": 71, "Te": 67}, "rms_displacement_along_one_axis_at_298_K_Å": {"Mg": 0.123, "Sb": 0.122, "Te": 0.108}, "rms_displacement_along_one_axis_at_0_K_Å": {"Mg": 0.066, "Sb": 0.044, "Te": 0.041}, "rms_displacement_by_axis_at_298_K_Å": {"Mg": {"c": 0.132, "perpendicular to c": 0.118}, "Sb": {"c": 0.14, "perpendicular to c": 0.111}, "Te": {"c": 0.119, "perpendicular to c": 0.102}}}, "structure": {"cell": {"a": 4.283, "c": 24.042}, "sites": [["Mg", "1a", 0, 0, 0], ["Sb", "2d", "1/3", "2/3", 0.1529], ["Sb", "2d", "1/3", "2/3", 0.4178], ["Te", "1b", 0, 0, 0.5], ["Te", "2c", 0, 0, 0.2222], ["Te", "2d", "1/3", "2/3", 0.6527], ["Te", "2d", "1/3", "2/3", 0.9318]], "relaxed_in": "r²SCAN+rVV10", "starting_structure": "a calculated one, made by putting other elements into a structure from the Materials Project or the Crystallography Open Database and relaxing it with the learned potential PET-OMat"}, "ground_state": {"method": "r²SCAN+rVV10", "program": "dft", "energy_above_hull_meV_per_atom": 10, "magnetic_order": "none"}, "notes_on_the_results": {"notes": ["The zone's boundary is listed only where a wave doubles the cell. The softest mode there has 55% of its kinetic energy on Te and 45% on Sb, and moves the atoms mostly perpendicular to c. Sb moves furthest.", "The spectrum has no gap wider than 6 cm⁻¹.", "The displacements are rough, since they rest on long waves that slide layers, chains or molecules past one another."]}, "run_times": {"this_property": ["r²SCAN+rVV10 single point, 48 runs: from 9 s (12 atoms, 200 k-points) to 85 s (24 atoms, 100 k-points) on 16 vCPUs (AMD EPYC), summing to 42 min.", "r²SCAN DFPT permittivity and Born charges with their ground state (12 atoms, 144 k-points, further k-points of its own for the field's response): 5.0 min on 4 vCPUs (Intel Xeon 6975P-C).", "phonopy, phonon spectrum and thermal properties from given force constants (12 atoms): 3 s on 4 vCPUs (AMD EPYC).", "phonopy, phonon density of states from given force constants (12 atoms): 2 s on 4 vCPUs (AMD EPYC).", "phonopy, phonon dispersion from given force constants (12 atoms): 2 s on 4 vCPUs (AMD EPYC).", "Together these used 12 vCPU-hours."]}}